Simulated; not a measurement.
{"material": "amorphous Mg₄₄Al₃₄B₁₄Si₈ oxide", "nominal_atomic_percent": {"Al": 14.66, "B": 6.03, "Mg": 18.97, "O": 56.9, "Si": 3.45}, "how_its_cells_were_made": "The learned potential PET-MAD-S 1.6 cooled 6 melts of about 100 atoms (starting temperature 3300 to 3600 K) at 92 to 100 K/ps, with its pressure corrected to DFT's, to 45% of their starting temperature, and then to 300 K in a few ps. VASP, in r²SCAN+rVV10 without spin, then relaxed each glass's atoms and volume at 0 K. Springs kept the hot anions from pairing. So fast a quench leaves more disorder than a real glass has, and the composition may really crystallise or unmix.", "cell": "Number 2 of 6. One cell's values scatter about the glass's.", "atoms_in_the_cell": {"Al": 16, "B": 6, "Mg": 19, "O": 58, "Si": 3}, "structure": {"method": "A learned potential's quench, last relaxed in r²SCAN+rVV10 by our DFT code.", "cubic_cell_side_angstrom": 10.511, "positions_angstrom": {"Al": [[8.02, 3.6, 2.02], [10.18, 2.27, 0.04], [10.1, 8.43, 4.26], [2.3, 4.82, 4.09], [5.65, 1.06, 0.13], [4.68, 1.61, 7.95], [5.5, 4.23, 0.71], [9.47, 6.52, 2.05], [0.16, 9.3, 7.13], [5.82, 1.25, 5.66], [4.71, 6.9, 6.87], [5.24, 9.01, 9.0], [1.55, 8.41, 1.54], [4.23, 7.42, 2.88], [6.79, 7.06, 1.02], [5.15, 10.4, 3.03]], "B": [[8.18, 0.77, 10.35], [1.89, 3.15, 1.91], [1.49, 6.15, 8.66], [0.22, 1.54, 5.89], [1.77, 9.91, 3.42], [7.74, 9.58, 4.18]], "Mg": [[0.9, 4.0, 6.7], [3.02, 1.73, 5.21], [7.51, 3.31, 9.36], [1.8, 1.5, 8.33], [3.47, 9.38, 5.53], [4.63, 3.12, 3.27], [6.33, 4.32, 6.25], [1.5, 6.78, 6.33], [3.88, 6.89, 10.16], [2.79, 1.04, 1.1], [8.44, 0.31, 2.2], [3.36, 4.5, 8.98], [9.28, 0.81, 8.03], [6.47, 6.3, 8.97], [6.97, 6.92, 4.48], [2.25, 5.76, 1.42], [7.9, 8.17, 7.06], [9.77, 7.86, 9.63], [9.41, 5.25, 4.61]], "O": [[4.31, 9.01, 3.72], [5.3, 0.29, 9.06], [1.98, 5.28, 7.67], [8.51, 7.46, 0.9], [8.41, 2.13, 3.01], [1.4, 2.07, 6.36], [7.81, 3.8, 4.97], [4.35, 0.49, 6.47], [0.68, 7.18, 8.26], [9.79, 4.51, 7.53], [1.48, 4.28, 2.55], [3.37, 2.64, 8.36], [2.16, 0.07, 4.52], [10.21, 0.38, 6.35], [3.2, 7.69, 1.41], [4.61, 5.97, 8.41], [5.77, 2.52, 6.88], [3.25, 6.08, 3.39], [8.35, 6.26, 6.07], [7.88, 1.34, 9.15], [8.94, 4.93, 2.59], [7.55, 1.15, 5.39], [5.98, 7.07, 2.6], [0.91, 5.24, 5.11], [5.64, 6.05, 5.66], [9.14, 7.11, 3.7], [0.15, 8.18, 5.85], [8.41, 6.79, 8.56], [7.41, 8.78, 5.21], [3.97, 4.98, 0.51], [9.25, 9.31, 8.16], [9.97, 2.36, 5.1], [3.34, 3.57, 4.71], [1.62, 9.89, 7.86], [0.58, 6.9, 1.59], [3.26, 7.65, 6.28], [4.68, 0.47, 1.45], [1.11, 2.46, 1.02], [2.59, 0.47, 9.84], [1.14, 8.64, 3.44], [9.09, 9.82, 3.81], [1.92, 10.2, 2.1], [5.83, 7.9, 10.27], [7.17, 0.35, 0.65], [8.73, 3.24, 0.42], [7.24, 4.67, 7.96], [1.07, 8.85, 10.35], [3.52, 8.6, 9.18], [4.98, 1.33, 4.11], [2.01, 5.94, 9.9], [5.91, 8.16, 7.6], [6.21, 3.64, 2.22], [9.43, 0.65, 0.43], [5.72, 2.77, 10.19], [0.06, 2.04, 8.88], [6.7, 5.43, 0.23], [3.15, 2.65, 2.09], [6.87, 10.04, 3.22]], "Si": [[2.18, 9.5, 9.36], [8.38, 2.33, 4.64], [8.6, 5.53, 7.52]]}}, "density": {"method": "The volume that VASP's r²SCAN+rVV10 gave after the learned potential's quench.", "known_error": "It was 4% from the measured density (root mean square) in 45 oxide glasses and dense films.", "g_per_cm3": 2.82}, "thermal_conductivity": {"method": "Calculated by the harmonic theory of Allen and Feldman, in r²SCAN+rVV10 without spin, by our plane-wave PAW DFT code. That relaxed the cell's atoms again at its volume, to 0.003 eV/Å, and found its force constants by perturbation theory, at 500 eV and Γ. They were interpolated to 4×4×4 wavevectors, with the long-ranged forces of the Born charges. A mode's diffusivity sums its couplings to the others by the heat flux, and we gave that sum's delta function a Gaussian's standard deviation of 1.4 meV, which is four spacings of the lower half of the modes. The modes have Bose–Einstein statistics, and the structure is frozen at every temperature. Anharmonicity, the long free paths of sound waves, any electrons' heat and a film's interfaces are left out.", "known_error": "It usually reads low, and it failed its check on films. For about 55 bulk oxide glasses at room temperature, it gave a median 0.8 of the measured value, and 0.65 to 1.1 for eight in ten. About a quarter of those were measured as diffusivities, which we multiplied by our own heat capacities. For 19 oxide and nitride films the median was 0.8 too, but that range was 0.5 to 1.6, and it predicted the changes between one laboratory's films no better than assuming none. In–Zn and In–Ga–Zn oxides read 0.45 to 0.75, and no oxide of Hf or Zr could be checked. Other temperatures are nearly unchecked, and the cold values can be much lower still, as Si₃N₄'s was at 100 K.", "at_300_k_w_per_m_k": 1.17, "along_x_y_and_z_at_300_k_w_per_m_k": [1.15, 1.16, 1.21], "by_temperature_w_per_m_k": {"100 K": 0.523, "150 K": 0.784, "200 K": 0.964, "250 K": 1.09, "300 K": 1.17, "400 K": 1.28, "500 K": 1.34, "600 K": 1.38}}, "dielectric_response": {"method": "Perturbation theory in r²SCAN+rVV10 by our DFT code, on a shifted 2×2×2 mesh, with the ions' part from the harmonic modes at Γ. One soft mode can dominate that part in a cell.", "known_error": "These weren't themselves checked against measurements. In 356 oxide cells both constants were a median 2% above those of a method in VASP, whose static constant erred by about 25% against measured oxides. That one was 1.6 to 1.8 times too high for five of nine films with much La or Zr, and only 0.4 to 0.6 of the four highest measured constants, those of Nb₂O₅, SrTa₂O₆, LaLuO₃ and a bismuth borate.", "electronic_dielectric_constant": 2.65, "static_dielectric_constant": 7.34, "mean_born_charges_e": {"Al": 2.6, "B": 2.05, "Mg": 1.99, "O": -1.74, "Si": 2.97}}, "run_times": ["r²SCAN+rVV10 relaxation, perturbation theory with a field and Allen–Feldman sums in our DFT code (102 atoms): 420 s on 16 vCPUs (AMD EPYC)."]}